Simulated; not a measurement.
{"formula": "Zr2TiSnO8", "space_group": "P2", "property": "refractive index and optical absorption", "method": {"name": "r²SCAN by independent particles, moved to HSE06's gap, without excitons, local fields, phonons or spin–orbit coupling", "program": "dft", "known_error": "In our tests on 54 crystals with direct gaps over 1.2 eV, it missed the refractive index measured below the gap by 3% on average, while Abbe numbers were about a quarter too high, and absorption near the edge was often only half the measured."}, "notes": ["The onsets share the error of HSE06's gap. In our tests on 35 oxides of early transition metals to which it gave over 4 eV, HSE06's gap was always wider than the measured one, mostly an edge of absorption, by 1.0 eV on average.", "Coordinates of k are in the reciprocal axes of the conventional cell.", "The remaining notes are on the crystal's structure and ground state.", "In a wide-gap oxide of Ti, V, Nb, Ta, Mo or W, the gap in r²SCAN is typically 0 to 15% below the measured edge of absorption, by our tests."], "values": {"refractive_index_at_long_wavelengths": 2.11, "electronic_permittivity": 4.46, "refractive_index_at_589_nm": 2.16, "refractive_index_at_589_nm_by_polarisation": {"along b": 2.11, "at 43° from a": 2.18, "at 44° from c": 2.2}, "birefringence_at_long_wavelengths": 0.086, "birefringence_at_589_nm": 0.095, "abbe_number": 31, "onset_of_direct_absorption_at_1_per_μm_eV": 4.78, "onset_above_band_gap_eV": 0.16, "onset_of_direct_absorption_at_10_per_μm_eV": 5.13, "direct_absorption_at_589_nm_per_μm": 0, "efficiency_of_an_ideal_solar_cell_0.5_μm_thick_by_direct_absorption_percent": 0.0}, "structure": {"cell": {"a": 4.824, "b": 5.693, "c": 5.15, "beta": 90.73}, "sites": [["Zr", "1a", 0, 0, 0], ["Zr", "1d", 0.5, 0.1359, 0.5], ["Ti", "1b", 0, 0.6456, 0.5], ["Sn", "1c", 0.5, 0.5064, 0], ["O", "2e", 0.2189, 0.9277, 0.6696], ["O", "2e", 0.2297, 0.7189, 0.1882], ["O", "2e", 0.2558, 0.4471, 0.6658], ["O", "2e", 0.2825, 0.2262, 0.1675]], "relaxed_in": "r²SCAN", "starting_structure": "a calculated one from the Materials Project"}, "ground_state": {"method": "r²SCAN", "program": "dft", "energy_above_hull_meV_per_atom": 52, "magnetic_order": "none"}, "notes_on_the_results": {"notes": ["Every transition is moved up by 1.21 eV, which makes the least direct gap 4.68 eV, as in HSE06. The band gap in HSE06 is 4.62 eV, and without phonons nothing is absorbed between the two.", "The transition across r²SCAN's least direct gap, at a point near k = (0.19, 0, −0.37), is weak: its Kane energy 2|p|²/m is 0.04 eV, as a mean over polarisations. The first transition at that point whose mean Kane energy is 1 eV or more lies 2.83 eV higher.", "Some polarisation reaches 1 per μm at 4.72 eV, and at 4.85 eV all of them do, a spread of 0.13 eV. The first polarisation lies at 14° from c and the last along b, 90° apart.", "Up to 12 eV, the mean ε₂, smoothed, has peaks of 4.0 at 5.9 eV, 6.5 at 8.2 eV and 4.4 at 11.3 eV."]}, "run_times": {"this_property": ["HSE06 single point with band energies (12 atoms, 36 k-points, bands at 9 k-points): 15 s on 16 vCPUs (AMD EPYC).", "r²SCAN single point with independent-particle optics, 2 runs (12 atoms, 108 k-points): 24 s (1 k-point for the optics, 34 empty bands) and 4.5 min (48 empty bands) on 4 vCPUs (AMD EPYC).", "Together these used 24 vCPU-minutes."]}}